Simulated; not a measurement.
{"formula": "Rb3TeSe2", "space_group": "P-62m", "property": "Bader charges", "method": {"name": "r²SCAN+rVV10, with Bader's analysis of the density", "program": "our DFT code", "known_error": "In our tests on over 100 crystals, our DFT code's and VASP's mean charges of an element differed by 0.01 e in the median, and by about 0.3 e at most, in perchlorates, where our DFT code's match a calculation with all the electrons."}, "notes": ["A Bader charge is not an oxidation state: in a salt it's usually smaller, and in an alloy it also counts how the atoms share the space.", "Our own script averages the atoms' charges, and gives any maximum of the density on a bond between two like atoms of a non-metal or metalloid to those atoms.", "The values leave out spin–orbit coupling.", "The remaining notes are on the crystal's structure and ground state.", "Without spin–orbit coupling, a narrow gap in r²SCAN+rVV10 of a compound of Sb, Te, Hg or Tl can be too wide as well as too narrow.", "With spin–orbit coupling a gap in r²SCAN+rVV10 is usually too narrow, so it needn't be nearer the real one than the gap without."], "structure": {"cell": {"a": 9.498, "c": 6.314}, "sites": [["Rb", "3f", 0.3324, 0, 0], ["Rb", "3g", 0.6367, 0, 0.5], ["Te", "2e", 0, 0, 0.2798], ["Se", "4h", "1/3", "2/3", 0.1923]], "relaxed_in": "r²SCAN+rVV10", "starting_structure": "a calculated one from the Open Quantum Materials Database"}, "values": {"mean_charges_e": {"Rb": 0.79, "Te": -0.78, "Se": -0.8}, "mean_basin_volumes_Å3": {"Rb": 30.9, "Te": 53.4, "Se": 43.8}}, "ground_state": {"method": "r²SCAN+rVV10", "program": "our DFT code", "energy_above_hull_meV_per_atom": 35, "magnetic_order": "none"}, "notes_on_the_results": {"notes": ["The basins leave out 5% of the cell, where the density is under 0.001 electrons per bohr³."]}, "run_times": {"this_property": ["Our DFT code, r²SCAN+rVV10 single point with Bader charges (12 atoms, 96 k-points): 26 s on 4 vCPUs (AMD EPYC)."]}}